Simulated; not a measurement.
{"step": "HCO* → CO* + H*", "face": "Rh(100)", "about": "Part of a network of reactions for the thermal atomic layer deposition of Rh on itself. The slab was cut from the crystal at rev-vdW-DF2's lattice (a = 3.811 Å), and is 7.6 Å thick, with its lowest 60% of atoms held. In rev-vdW-DF2 its surface energy is 14% above that of the lowest face that was tried, (111). In rev-vdW-DF2's tests of this slab with Cl, CO and an adatom, a finer k-mesh than the energies' moved an energy of adsorption by up to 0.01 eV (0.6%), a wider cell (where the site was the same) by 0.007 eV (0.4%), and more held layers by 0.02 eV (1.1%), where the percentages are of those energies' mean size.", "method": "Plane-wave PAW DFT in our DFT code. rev-vdW-DF2 made the structures and vibrations, from starts that learned potentials proposed, and r²SCAN+rVV10, optB88-vdW and RPBE are single points on those structures. optB88-vdW is close kin to rev-vdW-DF2, so their agreement shows little, and RPBE has no dispersion, so it binds large fragments too weakly. A star marks what is adsorbed. Each fragment is alone in its cell on a clean face, where a film that grows is crowded and rough. Energies are electronic, with no zero-point energy unless they say so. The slab is Rh80, with its lowest 48 atoms held, in a cell of 1.16 nm² by 22.5 Å, with a dipole correction. Its k-mesh is 2×2 shifted for structures and 3×3 for energies, which are extrapolated from a Gaussian smearing of 0.2 eV. Each energy had a search for lower electronic states. rev-vdW-DF2's also tested for a magnet, and the other methods have spin only where it found one. Wavenumbers are with the slab held still, so by the reduced mass the stretch of a bond to one of its atoms is too low, by up to about half where that atom is much the lighter. Reactants and products are each at their lowest found, and apart, from runs that aren't among those timed here. Atoms count as bonded within 1.22 times the sum of their covalent radii plus 0.1 Å, and hollows of different stacking aren't told apart.", "search": "The learned potential PET-MAD began 18 scans and 40 guesses with the bonds half made, and refined the lowest, which it also tried at 24 other places. Another learned potential climbed from 32 copies of the lowest tops. DFT tried 2 of the lowest paths, and a lower one may exist. Moves between sites and conformers are taken to be faster than the step. One calculator jumped between all these structures, which is the likely cause of any warning on its trajectory's energy.", "known_errors": ["Against 15 barriers of small molecules on Ru, Rh, Ir and NiAl, derived from measurements (three are those of functionals that match molecular beams, one of them RPBE), the mean absolute error was 0.41 eV (46% of the mean size) in rev-vdW-DF2, 0.50 (55%) in r²SCAN+rVV10, 0.35 (39%) in optB88-vdW and 0.16 (18%) in RPBE. On average rev-vdW-DF2 put the 7 from the gas 0.56 eV (77%) too low, the 5 splittings on the surface 0.29 eV (31%) too low and the 3 recombinations 0.28 eV (22%) too high. In rev-vdW-DF2, 29 differences between them of over 0.2 eV (0.87 on average) were 58% off, and 86% had the right sign. So rev-vdW-DF2 missed our pass mark (0.2 eV and 25%, with differences under 50% off and 85% right in sign). RPBE met it. Trends between faces are barely tested. No measured case had a halogen, a precursor or a large ligand, or was on Mo or a silicide.", "A random 162 steps were searched again on PET-MAD alone, about three times as hard and from another seed. In rev-vdW-DF2 its top was over 0.1 eV lower (about 14% of a typical barrier) in 24, and that much higher in 11. Only 10 of the lower ones were converged saddles that lead to the products, and those were at most 0.5 eV lower.", "As a test of the program alone, VASP made r²SCAN+rVV10 single points on the same structures for 1099 steps of smaller fragments without spin. Its barriers differed from our DFT code's by a mean 0.004 eV (0.6% of their mean size), and by at most 0.03."], "outcome": "The top is a saddle that was converged on DFT's forces, with a negative curvature along its mode. DFT relaxations from its two sides gave the structures before and after it. Those could stop at 0.05 eV/Å, so either may be a shelf and no true minimum.", "top_above_the_reactants_eV": {"rev-vdW-DF2": 0.51, "r²SCAN+rVV10": 0.45, "optB88-vdW": 0.56, "RPBE": 0.5, "range": "0.11 eV, 22% of their mean size (0.11 eV without RPBE)"}, "reaction_energy_eV": {"rev-vdW-DF2": -0.65, "r²SCAN+rVV10": -0.66, "optB88-vdW": -0.65, "RPBE": -0.87, "range": "0.22 eV, 31% of their mean size (0.01 eV without RPBE)", "signs": "agree"}, "rates": {"about": "By transition-state theory, at kT/h over the highest in free energy of the top and the two sides, with no tunnelling, diffusion or count of equivalent paths. Where two fragments meet, a constant is per site, and is to be multiplied by both coverages. The adsorbate's atoms vibrate harmonically on a rigid slab, with imaginary modes and those under 50 cm⁻¹ raised to that, which understates the entropy of what is loosely bound.", "°C": [200, 300, 400], "forward": {"rev-vdW-DF2_zero_point_change_to_the_top_eV": -0.14, "rev-vdW-DF2_prefactor_over_the_top_at_300_°C_per_s": "2.0e+13", "log10_rate_constant_per_s": {"rev-vdW-DF2": [9.2, 10.0, 10.6], "r²SCAN+rVV10": [9.8, 10.5, 11.0], "optB88-vdW": [8.7, 9.6, 10.2], "RPBE": [9.4, 10.1, 10.7], "range": [1.1, 0.9, 0.8], "range_without_RPBE": [1.1, 0.9, 0.8]}}, "backward": {"rev-vdW-DF2_zero_point_change_to_the_top_eV": -0.02, "rev-vdW-DF2_prefactor_over_the_top_at_300_°C_per_s": "1.4e+12", "log10_rate_constant_per_s": {"rev-vdW-DF2": [0.0, 2.1, 3.6], "r²SCAN+rVV10": [0.5, 2.5, 3.9], "optB88-vdW": [-0.6, 1.6, 3.2], "RPBE": [-2.2, 0.3, 2.1], "range": [2.7, 2.2, 1.8], "range_without_RPBE": [1.1, 0.9, 0.7]}}}, "in_rev-vdW-DF2": {"apart": {"HCO*": "C to 2 Rh; O to 2 Rh", "CO*": "C to 2 Rh", "H*": "H to 2 Rh"}, "along_the_path": {"before": {"eV_against_the_top_on_the_structures_mesh": -0.49, "parting_C1–H2_Å": 1.11, "bonded": "C to 2 Rh; O to 2 Rh"}, "top": {"eV_against_the_top_on_the_structures_mesh": 0.0, "parting_C1–H2_Å": 1.43, "bonded": "C to 2 Rh; H to 1 Rh; O to 2 Rh"}, "after": {"eV_against_the_top_on_the_structures_mesh": -1.15, "parting_C1–H2_Å": 2.77, "bonded": "C to 2 Rh; H to 2 Rh"}}, "at_the_top": {"bonds_to_the_slab_Å": {"C1–Rh(s)": [1.95, 2.0], "H2–Rh(s)": [1.68], "O3–Rh(s)": [2.31, 2.34]}, "own_bonds_Å": {"C1–O3": 1.26}, "bader_charge_e": -0.46, "bader_charges_e": {"C1": 0.57, "H2": 0.02, "O3": -1.05}, "work_function_eV": {"clean": 5.37, "with_it": 5.37}, "d_band_centre_of_the_bonded_atoms_when_clean_eV": -1.69, "largest_move_of_a_slab_atom_Å": 0.18, "wavenumbers_cm-1": "640i 159 226 291 419 436 703 1348 1711", "structure_Å": "C1 0.00 0.00 1.22; H2 -1.04 -0.81 1.79; O3 0.03 1.15 1.74; Rh(s) 1.35 -0.87 0.11; Rh(s) -1.41 -0.93 0.16; Rh(s) 1.41 1.88 0.05; Rh(s) -1.40 1.88 0.04"}}, "run_times": ["a search for a fragment's poses with the learned potential PET-MAD (83 atoms): 413 s on 16 vCPUs (Intel Xeon).", "a search for a step's saddles with the learned potential PET-MAD (83 atoms): 1,047 s on 16 vCPUs (Intel Xeon).", "rev-vdW-DF2 search for a saddle and its ends in our DFT code, with the learned potential PET-MAD choosing the steps (83 atoms): 1,134 s on 16 vCPUs (Intel Xeon).", "rev-vdW-DF2 relaxation of a slab in our DFT code (80 atoms): 67 s on 16 vCPUs (Intel Xeon).", "rev-vdW-DF2 single point on a slab in our DFT code, with a search for lower electronic states, 3 runs (80 to 83 atoms): 26 to 630 s each on 16 vCPUs (AMD EPYC).", "r²SCAN+rVV10 single point on a slab in our DFT code, with a search for lower electronic states, 2 runs (80 to 83 atoms): 309 to 356 s each on 16 vCPUs (AMD EPYC, Intel Xeon).", "optB88-vdW single point on a slab in our DFT code, with a search for lower electronic states, 2 runs (80 to 83 atoms): 98 to 278 s each on 16 vCPUs (Intel Xeon).", "RPBE single point on a slab in our DFT code, with a search for lower electronic states, 2 runs (80 to 83 atoms): 41 to 87 s each on 16 vCPUs (Intel Xeon).", "searches for saddles and their ends with a learned potential, and not DFT (83 atoms): 24 s on one shared H100.", "rev-vdW-DF2 force constants of an adsorbate by finite differences in our DFT code (83 atoms): 1,089 s on 16 vCPUs (Intel Xeon)."]}